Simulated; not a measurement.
{"subject": "A step of wet etching: the Si–H bond of Si–H at a corner of a ten-atom cage cut from silicon and capped with H, as on a (111) face, attacked in water by water, helped by NH₃, with 3 further water molecules", "context": "The cluster is a free molecule that stands for one site of silicon, with no lattice to hold it. The etchant is met in ammonia and the SC-1 clean. Clusters and etchants are crossed systematically, so this needn't be a workable etch, and one step's rate isn't a film's etch rate.", "cluster_smiles": "[SiH2]1[SiH]2[SiH2][SiH]3[SiH2][SiH]1[SiH2][Si:1]([H:2])([SiH2]2)[SiH2]3", "etchant_smiles": "[OH2:3].N", "numbered_atoms": "1 is the centre, 2 leaves it, and 3 or an atom like it attacks. Protons on N, O, S and halogens are free to move, so the names are of the starting forms.", "total_charge": 0, "method": {"search": "A learned potential (OrbMol-v2), with a correction for the solvent that we fitted to DFT, searched at random for the complexes, intermediates and saddles, with protons passing directly or by way of the other molecules. It kept only paths on which the named etchant breaks the named bond, though a water may bind the centre too, and which leave the cluster's other bonds whole. So an attack by another of the molecules, on another bond or on a capping group may be faster. Most of that search ran on a quicker network that we taught to copy the potential, which then refined the lowest. All structures are closed shells, so no path by way of radicals, or of the solid's own electrons and holes, was searched.", "structures_and_vibrations": "B3LYP-D4 in PySCF, in a C-PCM continuum of water with SMD's radii (but at least 2 Å for metals), then converged the lowest candidates, followed each saddle downhill to both its ends by relaxations in short steps, and gave the vibrations, by differences of its forces. Its basis is def2-SVP on H to F, and def2-TZVP on heavier atoms without the main groups' f functions, with diffuse functions on N, chalcogens and halogens. Every structure, vibration and energy here is from DFT or beyond. ", "energies": "Final energies are single points by PySCF, in the def2-TZVPD basis with density fitting, in SMD's continuum of water at 25 °C, with SMD18's radii for Br and I and at least 2 Å for each metal. Elements past Kr have def2's scalar-relativistic core potentials, and there is no other relativity, no spin–orbit coupling and no counterpoise correction. The second continuum is C-PCM, with 1.2 times the van der Waals radii (1.32 Å for H, and at least 2.4 Å for metals) and no surface tensions. The values in a vacuum are on the same structures. There most ions with two or more negative charges don't bind their last electrons, which only the basis holds in. CCSD(T) is a composite estimate of its basis limit in a vacuum, with ωB97M-V's solvation energy added: Hartree–Fock in quadruple zeta, MP2's correlation extrapolated from triple and quadruple zeta (both by PySCF), and Psi4's DLPNO-CCSD(T) less its local MP2 in triple zeta, with its normal cut-offs, but for a tight one on pairs and looser ones on triples. The bases are jun-cc-pV(n+d)Z for H, B to F and Al to Cl, cc-pwCVnZ for the d block, and aug-cc-pwCVnZ less its highest diffuse shell for the heavier p block, with core potentials from Cu on. The d block's outer cores and the heavier p block's d shells are correlated, and other cores are frozen. On 14 small reactions of ours, the local approximation was 0.014 eV (0.6% of their mean size) from canonical CCSD(T) on average, and at most 0.04 eV (3%), and bound every complex a little too weakly.", "charges_and_bond_orders": "Charges, Wiberg's bond orders (both in intrinsic atomic orbitals) and frontier levels are ωB97M-V's in SMD. Atoms are numbered by their lines in that point's own structure, and angles are in degrees.", "free_energies": "A free energy adds to each method's energy the zero-point and thermal terms of a rigid rotor and harmonic oscillator, with Grimme's free-rotor entropy for soft modes, at 1 mol/L. Each state is the lowest arrangement that was found for it, with no symmetry number or entropy of conformers, so values are for one bond. Changes of conformer and of hydrogen bonds, the moves of protons away from an intermediate's centre or within the reactants' and products' complexes, and a metal's uptake of water are all taken to be fast.", "barriers_and_rates": "The barrier is the largest rise in free energy along the path, from the separate reactants, their complex, or any intermediate that is reached before that rise's top. B3LYP-D4, with estimated thermal terms, judges which minima off the path are so reached. But where such a minimum seemed deep enough to raise the barrier, and its way in lay within about 30 kJ/mol of that top, ωB97M-V at 25 °C settles it for all methods. Every method's barrier is along the path that is lowest by ωB97M-V, which needn't be its own lowest. Rates are Eyring's, with no tunnelling or recrossing. The continuum is that of pure water at 25 °C at every temperature, which is a rough stand-in for a hot or concentrated bath, and its own entropy is counted in the energy. Bringing molecules together costs a gas's entropy here, so a barrier from the separate reactants probably grows too fast with temperature, by roughly 15 kJ/mol in 100 K, and these rates give no reliable activation energy."}, "known_errors": "These calculations missed their check against measurements, in every method. On 31 measured rates of molecules in water, ωB97M-V's barriers are 13 kJ/mol (17%) off on average, which is over a hundredfold in rate. It orders 49 of 53 clearly different pairs of molecules' rates rightly, but its differences are about as far off as the measured ones are large. Against 19 etch rates of Si, Ge and their compounds, each taken as one site's barrier, it's 27 kJ/mol (30%) off, and orders only 16 of 21 clear pairs rightly, so it doesn't predict selectivities. Its 22 activation energies are 30 kJ/mol (51%) too low on average. No molecule tested an oxidation, fluoride's attack on Si, or any bond of Si or Ge but Si–O, and nothing tested HfO₂, ZrO₂, a low-k film or any III–V compound but AlN. For Si–Si and Si–H bonds, ωB97M-V's barriers are 4 kJ/mol (5%) off on average against five etch rates of silicon, in baths with no oxidant. Water's own path also runs in such a bath, so a barrier above water's doesn't mean that this etchant slows the step. In our own tests, three new searches in place of the one, with an earlier and less thorough way of following them up, moved 102 barriers by 4 kJ/mol (6%) on average, 13 of them by over 10, and by at most 26. Converging and vibrating the structures again in a triple-zeta basis on every atom moved 21 smaller cases' barriers by 1.2 kJ/mol (1.4%) on average, and by at most 4. The forces leave out the grid's response. Adding it, on a finer grid, moved 34 structures' free energies by 0.3 kJ/mol on average (0.4% of a typical barrier), and by at most 3.", "separate_reactants": {"about": "The zero of every level is the cluster alone at 1 mol/L, and the etchant together with its waters at 1 mol/L, each in the continuum.", "cluster": {"centre": "Si8", "centre's_charge": 0.03, "centre's_neighbours": [{"atoms": "Si8–H22", "group": "H, which leaves", "length_ang": 1.492, "bond_order": 0.96, "charge": -0.08}, {"atoms": "Si8–Si7", "group": "SiH₂(Si)", "length_ang": 2.347, "bond_order": 0.99, "charge": 0.24, "angle_from_the_leaving_atom": 110}, {"atoms": "Si8–Si9", "group": "SiH₂(Si)", "length_ang": 2.347, "bond_order": 0.99, "charge": 0.24, "angle_from_the_leaving_atom": 110}, {"atoms": "Si8–Si10", "group": "SiH₂(Si)", "length_ang": 2.347, "bond_order": 0.99, "charge": 0.24, "angle_from_the_leaving_atom": 110}], "highest_filled_eV": -9.508, "lowest_empty_eV": 0.382}, "etchant_with_its_waters": {"molecules": "NH₃ + 4 H₂O", "highest_filled_eV": -10.638, "imaginary_modes_counted_as_real_per_cm": ["34i"]}}, "mechanism": "associative: the centre takes a new group, and the bond breaks afterwards", "lowest_path_found": [{"point": "the reactants' complex", "molecules": "Si₁₀H₁₆ + NH₃ + 4 H₂O", "free_energy_at_25_C_kJ_per_mol": {"ωB97M-V": 29.0, "PBE0-D3(BJ)": 26.1, "r²SCAN-D4": 29.7, "LC-ωPBE-D3(BJ)": 26.9, "ωB97M-V in C-PCM": 39.8}, "energy_without_thermal_terms_by_ωB97M-V_kJ_per_mol": -27.6, "centre": "Si8", "centre's_charge": 0.03, "centre's_neighbours": [{"atoms": "Si8–H9", "group": "H, which leaves", "length_ang": 1.492, "bond_order": 0.96, "charge": -0.08}, {"atoms": "Si8–Si7", "group": "SiH₂(Si)", "length_ang": 2.348, "bond_order": 0.99, "charge": 0.23, "angle_from_the_leaving_atom": 110}, {"atoms": "Si8–Si10", "group": "SiH₂(Si)", "length_ang": 2.347, "bond_order": 0.99, "charge": 0.25, "angle_from_the_leaving_atom": 110}, {"atoms": "Si8–Si11", "group": "SiH₂(Si)", "length_ang": 2.348, "bond_order": 0.99, "charge": 0.24, "angle_from_the_leaving_atom": 109}]}, {"point": "saddle 1", "what": "Between the two ends of its descents, Si8–O15 forms and H36 moves from O15 to N13.", "unstable_mode_per_cm": "152i", "that_mode_mostly_changes": ["Si8–O15", "O15–H36"], "free_energy_at_25_C_kJ_per_mol": {"ωB97M-V": 86.0, "PBE0-D3(BJ)": 79.6, "r²SCAN-D4": 77.9, "LC-ωPBE-D3(BJ)": 84.9, "ωB97M-V in C-PCM": 89.1}, "energy_without_thermal_terms_by_ωB97M-V_kJ_per_mol": 22.4, "centre": "Si8", "centre's_charge": 0.2, "centre's_neighbours": [{"atoms": "Si8–H9", "group": "H, which leaves", "length_ang": 1.487, "bond_order": 0.93, "charge": -0.11}, {"atoms": "Si8–Si7", "group": "SiH₂(Si)", "length_ang": 2.341, "bond_order": 0.98, "charge": 0.23, "angle_from_the_leaving_atom": 117}, {"atoms": "Si8–Si10", "group": "SiH₂(Si)", "length_ang": 2.422, "bond_order": 0.87, "charge": 0.13, "angle_from_the_leaving_atom": 96}, {"atoms": "Si8–Si11", "group": "SiH₂(Si)", "length_ang": 2.34, "bond_order": 0.98, "charge": 0.23, "angle_from_the_leaving_atom": 118}, {"atoms": "Si8–O15", "group": "OH", "length_ang": 2.38, "bond_order": 0.15, "charge": -0.89, "hydrogen_bonds_accepted": 2, "angle_from_the_leaving_atom": 79}], "other_changing_bonds": [{"atoms": "N13–H36", "length_ang": 1.125, "bond_order": 0.63}, {"atoms": "O15–H36", "length_ang": 1.459, "bond_order": 0.25}]}, {"point": "intermediate 1", "what": "an adduct", "molecules": "Si₁₀H₁₇O⁻ + NH₄⁺ + 3 H₂O", "free_energy_at_25_C_kJ_per_mol": {"ωB97M-V": 66.1, "PBE0-D3(BJ)": 65.0, "r²SCAN-D4": 65.7, "LC-ωPBE-D3(BJ)": 77.1, "ωB97M-V in C-PCM": 71.1}, "energy_without_thermal_terms_by_ωB97M-V_kJ_per_mol": -2.8, "centre": "Si8", "centre's_charge": 0.51, "centre's_neighbours": [{"atoms": "Si8–H9", "group": "H, which leaves", "length_ang": 1.491, "bond_order": 0.9, "charge": -0.15}, {"atoms": "Si8–Si7", "group": "SiH₂(Si)", "length_ang": 2.837, "bond_order": 0.47, "charge": -0.12, "angle_from_the_leaving_atom": 79}, {"atoms": "Si8–Si10", "group": "SiH₂(Si)", "length_ang": 2.336, "bond_order": 0.97, "charge": 0.2, "angle_from_the_leaving_atom": 117}, {"atoms": "Si8–Si11", "group": "SiH₂(Si)", "length_ang": 2.34, "bond_order": 0.96, "charge": 0.19, "angle_from_the_leaving_atom": 115}, {"atoms": "Si8–O15", "group": "OH", "length_ang": 1.798, "bond_order": 0.48, "charge": -0.86, "hydrogen_bonds_accepted": 2, "angle_from_the_leaving_atom": 97}]}, {"point": "saddle 2", "what": "Between the two ends of its descents, Si8–H9 breaks.", "unstable_mode_per_cm": "249i", "that_mode_mostly_changes": ["Si8–H9"], "free_energy_at_25_C_kJ_per_mol": {"ωB97M-V": 115.9, "PBE0-D3(BJ)": 106.4, "r²SCAN-D4": 104.7, "LC-ωPBE-D3(BJ)": 115.2, "ωB97M-V in C-PCM": 129.1}, "energy_without_thermal_terms_by_ωB97M-V_kJ_per_mol": 62.8, "centre": "Si8", "centre's_charge": 0.53, "centre's_neighbours": [{"atoms": "Si8–H9", "group": "H, which leaves", "length_ang": 2.284, "bond_order": 0.18, "charge": -0.46}, {"atoms": "Si8–Si7", "group": "SiH₂(Si)", "length_ang": 2.35, "bond_order": 0.94, "charge": 0.19, "angle_from_the_leaving_atom": 83}, {"atoms": "Si8–Si10", "group": "SiH₂(Si)", "length_ang": 2.391, "bond_order": 0.87, "charge": 0.16, "angle_from_the_leaving_atom": 169}, {"atoms": "Si8–Si11", "group": "SiH₂(Si)", "length_ang": 2.351, "bond_order": 0.94, "charge": 0.19, "angle_from_the_leaving_atom": 84}, {"atoms": "Si8–O16", "group": "OH", "length_ang": 1.689, "bond_order": 0.71, "charge": -0.91, "hydrogen_bonds_accepted": 0, "angle_from_the_leaving_atom": 74}]}, {"point": "intermediate 2", "what": "an intermediate with the bond broken and a new group on the centre", "molecules": "Si₁₀H₁₆O + NH₄⁺ + H⁻ + 3 H₂O", "free_energy_at_25_C_kJ_per_mol": {"ωB97M-V": 98.5, "PBE0-D3(BJ)": 86.1, "r²SCAN-D4": 80.7, "LC-ωPBE-D3(BJ)": 97.2, "ωB97M-V in C-PCM": 105.6}, "energy_without_thermal_terms_by_ωB97M-V_kJ_per_mol": 46.9, "centre": "Si8", "centre's_charge": 0.56, "centre's_neighbours": [{"atoms": "Si8–H9", "group": "H, which leaves", "length_ang": 3.432, "bond_order": 0, "charge": -0.49}, {"atoms": "Si8–Si7", "group": "SiH₂(Si)", "length_ang": 2.356, "bond_order": 0.94, "charge": 0.17, "angle_from_the_leaving_atom": 81}, {"atoms": "Si8–Si10", "group": "SiH₂(Si)", "length_ang": 2.358, "bond_order": 0.93, "charge": 0.17, "angle_from_the_leaving_atom": 103}, {"atoms": "Si8–Si11", "group": "SiH₂(Si)", "length_ang": 2.351, "bond_order": 0.96, "charge": 0.2, "angle_from_the_leaving_atom": 142}, {"atoms": "Si8–O16", "group": "OH", "length_ang": 1.66, "bond_order": 0.78, "charge": -0.94, "hydrogen_bonds_accepted": 0, "angle_from_the_leaving_atom": 38}]}, {"point": "saddle 3", "what": "Between the two ends of its descents, H41 moves from O16 to H9.", "unstable_mode_per_cm": "1187i", "that_mode_mostly_changes": ["H9–H41", "O16–H41"], "free_energy_at_25_C_kJ_per_mol": {"ωB97M-V": 98.3, "PBE0-D3(BJ)": 84.5, "r²SCAN-D4": 75.3, "LC-ωPBE-D3(BJ)": 97.8, "ωB97M-V in C-PCM": 108.2}, "energy_without_thermal_terms_by_ωB97M-V_kJ_per_mol": 53.5, "note": "By ωB97M-V, with the thermal terms, it lies under a neighbouring minimum, and so is no barrier from that side.", "centre": "Si8", "centre's_charge": 0.59, "centre's_neighbours": [{"atoms": "Si8–H9", "group": "H₂, which leaves", "length_ang": 3.357, "bond_order": 0, "charge": -0.4}, {"atoms": "Si8–Si7", "group": "SiH₂(Si)", "length_ang": 2.361, "bond_order": 0.93, "charge": 0.16, "angle_from_the_leaving_atom": 83}, {"atoms": "Si8–Si10", "group": "SiH₂(Si)", "length_ang": 2.362, "bond_order": 0.92, "charge": 0.16, "angle_from_the_leaving_atom": 105}, {"atoms": "Si8–Si11", "group": "SiH₂(Si)", "length_ang": 2.357, "bond_order": 0.95, "charge": 0.19, "angle_from_the_leaving_atom": 142}, {"atoms": "Si8–O16", "group": "OH", "length_ang": 1.638, "bond_order": 0.85, "charge": -1.0, "hydrogen_bonds_accepted": 1, "angle_from_the_leaving_atom": 36}], "other_changing_bonds": [{"atoms": "H9–H41", "length_ang": 1.055, "bond_order": 0.44}, {"atoms": "O16–H41", "length_ang": 1.186, "bond_order": 0.44}]}, {"point": "the products' complex", "molecules": "Si₁₀H₁₅O⁻ + NH₄⁺ + H₂ + 3 H₂O", "free_energy_at_25_C_kJ_per_mol": {"ωB97M-V": -17.3, "PBE0-D3(BJ)": -20.1, "r²SCAN-D4": -30.8, "LC-ωPBE-D3(BJ)": -19.1, "ωB97M-V in C-PCM": -14.4}, "energy_without_thermal_terms_by_ωB97M-V_kJ_per_mol": -52.9, "centre": "Si8", "centre's_charge": 0.59, "centre's_neighbours": [{"atoms": "Si8–H9", "group": "H₂, which leaves", "length_ang": 4.29, "bond_order": 0, "charge": -0.0}, {"atoms": "Si8–Si7", "group": "SiH₂(Si)", "length_ang": 2.36, "bond_order": 0.93, "charge": 0.17}, {"atoms": "Si8–Si10", "group": "SiH₂(Si)", "length_ang": 2.361, "bond_order": 0.93, "charge": 0.16}, {"atoms": "Si8–Si11", "group": "SiH₂(Si)", "length_ang": 2.359, "bond_order": 0.93, "charge": 0.17}, {"atoms": "Si8–O16", "group": "O", "length_ang": 1.626, "bond_order": 0.88, "charge": -1.01, "hydrogen_bonds_accepted": 3}], "imaginary_modes_counted_as_real_per_cm": ["76i", "10i"]}], "barrier": {"at_25_C_kJ_per_mol": {"ωB97M-V": 115.9, "PBE0-D3(BJ)": 106.4, "r²SCAN-D4": 104.7, "LC-ωPBE-D3(BJ)": 115.2, "ωB97M-V in C-PCM": 129.1}, "range_over_the_methods_kJ_per_mol": 24.4, "that_range_as_percent_of_ωB97M-V's_barrier": 21, "by_ωB97M-V_it_runs": "from the separate reactants to saddle 2", "its_parts_by_ωB97M-V_kJ_per_mol": {"energy_in_a_vacuum": 97.7, "the_continuum": -34.9, "zero_point_energy": -1.6, "thermal_enthalpy": 0.4, "minus_T_times_entropy": 54.3}, "the_same_rise_by_the_structures'_B3LYP-D4_kJ_per_mol": 133.9}, "rates": [{"celsius": 25, "barrier_by_ωB97M-V_kJ_per_mol": 115.9, "log10_of_the_rate_per_second_with_1_mol_per_L_of_etchant": {"ωB97M-V": -7.5, "PBE0-D3(BJ)": -5.8, "r²SCAN-D4": -5.5, "LC-ωPBE-D3(BJ)": -7.4, "ωB97M-V in C-PCM": -9.8}, "log10_of_the_dilute_rate_constant_from_the_separate_reactants_by_ωB97M-V_L_per_mol_s": -7.5}, {"celsius": 80, "barrier_by_ωB97M-V_kJ_per_mol": 126.4, "log10_of_the_rate_per_second_with_1_mol_per_L_of_etchant": {"ωB97M-V": -5.8, "PBE0-D3(BJ)": -4.4, "r²SCAN-D4": -4.2, "LC-ωPBE-D3(BJ)": -5.7, "ωB97M-V in C-PCM": -7.8}}], "another_path": {"mechanism": "associative: the centre takes a new group, and the bond breaks afterwards", "points": ["the reactants' complex", "saddle 1", "intermediate 1", {"point": "saddle 4", "what": "Between the two ends of its descents, Si8–H9 breaks and H34 moves from N13 to H9.", "unstable_mode_per_cm": "1145i", "that_mode_mostly_changes": ["N13–H34", "H9–H34"], "free_energy_at_25_C_kJ_per_mol": {"ωB97M-V": 123.7, "PBE0-D3(BJ)": 110.3, "r²SCAN-D4": 98.7, "LC-ωPBE-D3(BJ)": 127.7, "ωB97M-V in C-PCM": 126.6}, "energy_without_thermal_terms_by_ωB97M-V_kJ_per_mol": 70.8, "centre": "Si8", "centre's_charge": 0.54, "centre's_neighbours": [{"atoms": "Si8–H9", "group": "H₂, which leaves", "length_ang": 1.912, "bond_order": 0.26, "charge": -0.3}, {"atoms": "Si8–Si7", "group": "SiH₂(Si)", "length_ang": 2.351, "bond_order": 0.94, "charge": 0.21, "angle_from_the_leaving_atom": 83}, {"atoms": "Si8–Si10", "group": "SiH₂(Si)", "length_ang": 2.354, "bond_order": 0.93, "charge": 0.18, "angle_from_the_leaving_atom": 85}, {"atoms": "Si8–Si11", "group": "SiH₂(Si)", "length_ang": 2.429, "bond_order": 0.8, "charge": 0.11, "angle_from_the_leaving_atom": 173}, {"atoms": "Si8–O16", "group": "OH", "length_ang": 1.695, "bond_order": 0.69, "charge": -0.88, "hydrogen_bonds_accepted": 1, "angle_from_the_leaving_atom": 83}], "other_changing_bonds": [{"atoms": "H9–H34", "length_ang": 1.018, "bond_order": 0.43}, {"atoms": "N13–H34", "length_ang": 1.315, "bond_order": 0.43}]}, "the products' complex"], "barrier_at_25_C_kJ_per_mol": {"ωB97M-V": 123.7, "PBE0-D3(BJ)": 110.3, "r²SCAN-D4": 98.7, "LC-ωPBE-D3(BJ)": 127.7, "ωB97M-V in C-PCM": 126.6}}, "net_reaction": {"about": "That bond's reaction with the neutral reagent, between separate molecules in the continuum with no explicit water, each at 1 mol/L but for water, which is pure. Against eight measured equilibria, ωB97M-V's net reactions are 28 kJ/mol (109%) too favourable for the four in which HF replaces a borate's OH, and 6 (47%) off on average for the rest.", "smiles": "O + [SiH2]1[SiH]2[SiH2][SiH]3[SiH2][SiH]1[SiH2][SiH]([SiH2]2)[SiH2]3 >> O[Si]12[SiH2][SiH]3[SiH2][SiH]([SiH2][SiH]([SiH2]3)[SiH2]1)[SiH2]2 + [H][H]", "free_energy_at_25_C_kJ_per_mol": {"ωB97M-V": -37.4, "PBE0-D3(BJ)": -30.8, "r²SCAN-D4": -42.5, "LC-ωPBE-D3(BJ)": -33.0, "CCSD(T)": -34.0, "ωB97M-V in C-PCM": -44.7}, "energy_without_thermal_terms_by_ωB97M-V_kJ_per_mol": -24.8}, "starts_in_the_search": 9608, "series": ["Si–H on cages cut from silicon, in which what changes is the site", "Si–H at a corner of a ten-atom cage cut from silicon and capped with H, as on a (111) face with each etchant"], "structures_ang": {"the separate cluster": ["Si 2.608 -0.470 -0.555", "Si 1.339 -1.629 1.045", "Si -0.480 -2.666 -0.016", "Si -1.821 -1.046 -1.058", "Si -0.543 0.114 -2.649", "Si 1.279 1.159 -1.601", "Si 0.479 2.664 0.014", "Si -0.793 1.516 1.619", "Si 0.545 -0.113 2.651", "Si -2.605 0.468 0.556", "H 3.126 -1.426 -1.574", "H 3.776 0.179 0.103", "H 2.189 -2.660 1.708", "H -1.287 -3.418 0.986", "H 0.016 -3.638 -1.030", "H -2.979 -1.706 -1.727", "H -0.052 -0.833 -3.688", "H -1.392 1.138 -3.322", "H 2.089 1.896 -2.615", "H -0.364 3.701 -0.643", "H 1.624 3.352 0.674", "H -1.299 2.478 2.642", "H -0.253 -0.840 3.678", "H 1.694 0.539 3.339", "H -3.433 -0.253 1.562", "H -3.466 1.494 -0.097"], "the reactants' complex": ["Si 1.743 0.590 3.383", "Si -0.168 -0.427 4.292", "Si -1.991 1.037 4.081", "Si -2.367 1.522 1.815", "Si -0.451 2.522 0.900", "Si 1.384 1.075 1.115", "Si 0.924 -0.905 -0.056", "Si -0.981 -1.933 0.853", "H -1.272 -3.194 0.111", "Si -0.618 -2.411 3.122", "Si -2.812 -0.475 0.664", "O 0.432 -0.270 -4.375", "N -1.536 -1.780 -3.288", "O 3.016 -1.116 -3.667", "O 1.037 2.068 -3.080", "O 3.586 1.335 -2.369", "H 2.915 -0.318 3.523", "H 2.047 1.846 4.124", "H 0.064 -0.735 5.733", "H -3.210 0.414 4.669", "H -1.715 2.296 4.828", "H -3.529 2.449 1.684", "H -0.171 3.815 1.584", "H -0.686 2.813 -0.543", "H 2.602 1.726 0.548", "H 0.684 -0.595 -1.488", "H 2.089 -1.829 0.032", "H 0.529 -3.351 3.265", "H -1.823 -3.073 3.697", "H -4.032 -1.120 1.224", "H -3.071 -0.179 -0.773", "H 0.237 -0.170 -5.318", "H 0.414 2.201 -2.349", "H -2.111 -1.226 -2.649", "H -1.148 -2.550 -2.736", "H -2.173 -2.199 -3.969", "H 3.308 -0.321 -3.170", "H -0.319 -0.838 -3.993", "H 2.666 1.658 -2.535", "H 0.739 1.238 -3.531", "H 2.105 -0.885 -3.952", "H 3.667 1.293 -1.405"], "saddle 1": ["Si -0.058 -2.448 -3.764", "Si -1.292 -0.461 -3.933", "Si -3.093 -0.678 -2.447", "Si -2.242 -0.749 -0.263", "Si -0.863 -2.631 -0.031", "Si 0.869 -2.564 -1.612", "Si 2.242 -0.679 -1.315", "Si 0.976 1.272 -1.046", "H 1.703 2.567 -1.129", "Si 0.050 1.359 -3.282", "Si -1.044 1.233 0.134", "O -0.492 2.239 4.515", "N 1.635 -0.690 2.658", "O -0.932 -0.398 3.941", "O 1.942 1.368 1.127", "O 1.051 3.322 2.572", "H 1.043 -2.470 -4.770", "H -0.924 -3.633 -4.026", "H -1.813 -0.319 -5.326", "H -4.020 0.483 -2.572", "H -3.880 -1.910 -2.745", "H -3.366 -0.844 0.717", "H -0.297 -2.687 1.347", "H -1.667 -3.871 -0.228", "H 1.697 -3.801 -1.485", "H 3.059 -0.545 -2.559", "H 3.197 -0.949 -0.205", "H 1.130 1.466 -4.316", "H -0.793 2.583 -3.479", "H -0.903 1.412 1.599", "H -1.893 2.358 -0.362", "H -1.294 2.781 4.556", "H -0.845 0.571 4.129", "H 1.721 -1.568 2.139", "H 2.344 -0.684 3.396", "H 1.785 0.191 1.975", "H 0.693 -0.648 3.098", "H -1.638 -0.463 3.281", "H 2.893 1.479 0.978", "H 1.432 2.570 1.991", "H 1.820 3.780 2.940", "H 0.066 2.656 3.803"], "intermediate 1": ["Si 0.295 -2.647 2.970", "Si 1.157 -0.865 1.711", "Si 0.116 1.125 2.378", "Si -2.201 0.930 2.090", "Si -2.973 -0.901 3.339", "Si -1.985 -2.840 2.470", "Si -2.155 -2.710 0.117", "Si -1.203 -0.544 -1.450", "H -1.803 -1.417 -2.499", "Si 0.871 -1.200 -0.598", "Si -2.746 0.677 -0.184", "O 3.916 1.127 -3.074", "N 3.072 2.297 -0.675", "O 1.558 0.301 -4.163", "O -0.592 0.744 -2.543", "O 0.442 2.936 -1.319", "H 0.563 -2.411 4.419", "H 1.032 -3.891 2.597", "H 2.627 -0.737 1.963", "H 0.421 1.395 3.814", "H 0.647 2.278 1.597", "H -2.851 2.182 2.585", "H -4.460 -0.961 3.222", "H -2.667 -0.691 4.785", "H -2.538 -4.028 3.199", "H -3.633 -2.958 -0.117", "H -1.575 -4.042 -0.317", "H 2.009 -0.486 -1.256", "H 1.089 -2.645 -0.896", "H -2.925 2.063 -0.727", "H -4.096 0.046 -0.267", "H 3.070 0.809 -3.482", "H 4.456 0.330 -2.961", "H 3.607 3.146 -0.468", "H 3.139 1.659 0.125", "H 3.458 1.832 -1.534", "H 1.352 0.750 -4.996", "H 0.773 0.464 -3.579", "H 0.046 2.137 -1.755", "H -1.269 1.107 -3.137", "H -0.106 3.096 -0.536", "H 2.064 2.544 -0.849"], "saddle 2": ["Si -1.550 0.761 3.702", "Si -1.113 2.894 2.834", "Si 1.207 3.221 2.924", "Si 2.241 1.673 1.499", "Si 1.752 -0.512 2.201", "Si -0.571 -0.833 2.291", "Si -1.425 -0.628 0.110", "Si -0.832 1.425 -0.868", "H -0.118 0.078 -2.569", "Si -1.853 3.007 0.606", "Si 1.444 1.984 -0.692", "O -1.600 -1.653 -3.557", "N 1.672 -1.602 -2.105", "O 0.246 -4.564 -0.267", "O -0.017 -3.764 -2.927", "O -1.661 1.931 -2.251", "H -3.018 0.520 3.778", "H -1.002 0.640 5.083", "H -1.797 3.925 3.670", "H 1.555 4.603 2.488", "H 1.698 3.053 4.321", "H 3.721 1.876 1.521", "H 2.371 -0.780 3.529", "H 2.339 -1.480 1.228", "H -0.853 -2.208 2.801", "H -2.915 -0.711 0.169", "H -0.958 -1.817 -0.650", "H -1.613 4.404 0.131", "H -3.338 2.829 0.626", "H 2.330 1.226 -1.617", "H 1.598 3.428 -1.043", "H -0.661 -3.072 -3.236", "H -1.684 -1.454 -4.502", "H 0.923 -0.836 -2.296", "H 1.273 -2.509 -2.416", "H 1.897 -1.646 -1.106", "H -1.020 -0.912 -3.189", "H -0.044 -3.805 0.261", "H 0.103 -4.283 -1.198", "H 0.098 -4.380 -3.664", "H -1.351 1.365 -2.987", "H 2.525 -1.391 -2.632"], "intermediate 2": ["Si 2.402 -1.331 1.456", "Si 1.110 -3.020 0.465", "Si -0.199 -4.082 2.096", "Si -1.626 -2.512 3.099", "Si -0.312 -0.869 4.139", "Si 1.002 0.218 2.527", "Si -0.386 1.202 0.910", "Si -1.704 -0.425 -0.170", "H -1.857 2.040 -2.554", "Si -0.291 -2.042 -1.145", "Si -2.992 -1.515 1.468", "O 1.938 3.924 -1.615", "N 2.217 1.236 -2.371", "O -0.770 4.137 -1.800", "O -0.103 0.938 -3.897", "O -2.737 0.259 -1.275", "H 3.186 -0.629 0.398", "H 3.369 -1.917 2.426", "H 2.008 -4.018 -0.187", "H -1.000 -5.169 1.468", "H 0.674 -4.700 3.133", "H -2.480 -3.190 4.118", "H 0.559 -1.499 5.171", "H -1.186 0.124 4.825", "H 1.834 1.270 3.182", "H 0.473 1.920 -0.068", "H -1.269 2.215 1.556", "H -1.118 -3.104 -1.789", "H 0.557 -1.437 -2.208", "H -3.840 -2.563 0.832", "H -3.908 -0.539 2.125", "H 0.952 4.026 -1.668", "H 2.161 4.101 -0.688", "H 2.196 2.228 -2.029", "H 2.231 0.594 -1.571", "H 3.057 1.079 -2.937", "H -1.061 4.813 -2.432", "H -1.215 3.287 -2.112", "H -0.042 1.454 -4.715", "H -0.833 1.390 -3.364", "H -2.354 1.038 -1.848", "H 1.357 1.067 -2.953"], "saddle 3": ["Si 2.406 -1.333 1.454", "Si 1.112 -3.021 0.464", "Si -0.198 -4.077 2.098", "Si -1.627 -2.503 3.092", "Si -0.306 -0.867 4.133", "Si 1.005 0.218 2.520", "Si -0.384 1.196 0.900", "Si -1.716 -0.408 -0.208", "H -1.944 1.997 -2.539", "Si -0.292 -2.044 -1.145", "Si -2.982 -1.501 1.452", "O 1.928 3.921 -1.633", "N 2.218 1.224 -2.346", "O -0.798 4.119 -1.752", "O -0.099 0.924 -3.900", "O -2.705 0.279 -1.319", "H 3.192 -0.635 0.396", "H 3.374 -1.918 2.425", "H 2.011 -4.023 -0.182", "H -0.997 -5.168 1.472", "H 0.672 -4.695 3.138", "H -2.481 -3.180 4.112", "H 0.563 -1.499 5.165", "H -1.175 0.128 4.823", "H 1.839 1.269 3.176", "H 0.482 1.927 -0.063", "H -1.259 2.213 1.555", "H -1.111 -3.116 -1.784", "H 0.563 -1.460 -2.216", "H -3.840 -2.554 0.833", "H -3.899 -0.531 2.119", "H 0.942 4.013 -1.660", "H 2.174 4.116 -0.715", "H 2.195 2.222 -2.022", "H 2.229 0.596 -1.536", "H 3.059 1.056 -2.908", "H -1.101 4.797 -2.375", "H -1.248 3.283 -2.052", "H -0.031 1.460 -4.705", "H -0.841 1.341 -3.382", "H -2.290 1.187 -1.959", "H 1.362 1.047 -2.928"], "the products' complex": ["Si -0.298 -0.836 -4.001", "Si -1.327 -1.926 -2.196", "Si 0.072 -3.659 -1.458", "Si 2.132 -2.777 -0.764", "Si 3.138 -1.679 -2.578", "Si 1.754 0.068 -3.311", "Si 1.393 1.571 -1.542", "Si 0.375 0.536 0.319", "H -1.155 -2.414 3.032", "Si -1.655 -0.395 -0.445", "Si 1.780 -1.241 0.978", "O 2.238 2.689 2.704", "N -1.715 3.491 1.192", "O -1.403 0.731 3.529", "O -3.650 2.023 2.686", "O 0.118 1.590 1.531", "H -0.080 -1.796 -5.120", "H -1.185 0.250 -4.507", "H -2.633 -2.498 -2.639", "H 0.286 -4.643 -2.557", "H -0.574 -4.383 -0.326", "H 3.018 -3.887 -0.302", "H 3.371 -2.644 -3.690", "H 4.464 -1.137 -2.168", "H 2.401 0.766 -4.461", "H 0.537 2.693 -2.033", "H 2.702 2.172 -1.150", "H -2.366 -1.085 0.670", "H -2.559 0.694 -0.920", "H 1.191 -1.962 2.144", "H 3.101 -0.709 1.425", "H 2.924 2.006 2.687", "H 1.449 2.263 2.260", "H -2.541 3.117 1.706", "H -1.436 4.393 1.590", "H -0.920 2.771 1.292", "H -1.782 -2.497 3.458", "H -0.791 1.016 2.786", "H -2.900 1.496 3.068", "H -4.077 2.447 3.445", "H -1.952 3.622 0.204", "H -1.445 -0.236 3.465"], "saddle 4": ["Si 0.123 3.552 1.841", "Si 1.666 2.749 0.266", "Si 1.134 3.601 -1.852", "Si -1.001 2.838 -2.442", "Si -2.512 3.794 -0.927", "Si -2.056 2.949 1.212", "Si -2.258 0.604 1.203", "Si -0.583 -0.447 -0.070", "H -0.262 -1.389 1.563", "Si 1.596 0.399 0.210", "Si -1.081 0.496 -2.252", "O 1.812 -4.596 0.093", "N 1.367 -2.798 2.460", "O -0.861 -4.374 0.739", "O 1.392 -2.971 -2.066", "O -0.802 -2.008 -0.691", "H 0.230 5.035 1.946", "H 0.435 2.987 3.185", "H 3.038 3.190 0.658", "H 1.183 5.091 -1.838", "H 2.148 3.132 -2.840", "H -1.328 3.302 -3.825", "H -2.400 5.281 -0.928", "H -3.914 3.453 -1.303", "H -3.022 3.522 2.197", "H -3.593 0.269 0.622", "H -2.284 0.138 2.619", "H 2.276 -0.109 1.436", "H 2.431 -0.049 -0.946", "H -2.448 0.095 -2.716", "H -0.150 -0.033 -3.300", "H 1.782 -4.056 -0.737", "H 2.267 -5.420 -0.139", "H 0.441 -2.009 1.961", "H 2.147 -2.246 2.826", "H 0.977 -3.361 3.219", "H 0.063 -4.628 0.505", "H -1.425 -4.981 0.238", "H 0.583 -2.571 -1.664", "H 2.023 -2.237 -2.129", "H 1.709 -3.426 1.720", "H -0.843 -2.766 -0.055"]}, "run_times": ["search by a learned potential (OrbMol-v2) plus a model of solvation (42 atoms): 1,366 s on 32 vCPUs (AMD EPYC).", "convergence of saddles, with the descents to their ends, by B3LYP-D4 in C-PCM water, in PySCF, 4 runs (42 atoms): 1,766 to 3,462 s each on 32 vCPUs (AMD EPYC).", "relaxation of the lowest candidates by B3LYP-D4 in C-PCM water, in PySCF, 5 runs (42 atoms): 338 to 2,413 s each on 32 vCPUs (AMD EPYC, Intel Xeon).", "vibrations by B3LYP-D4 in C-PCM water, in PySCF, 26 runs (26 to 42 atoms): 543 to 2,497 s each on 32 vCPUs (AMD EPYC, Intel Xeon).", "search by a learned potential (OrbMol-v2) plus a model of solvation, 3 runs (16 to 27 atoms): 37 to 433 s each on 16 vCPUs (AMD EPYC).", "relaxation of the lowest candidates by B3LYP-D4 in C-PCM water, in PySCF, 2 runs (26 to 27 atoms): 52 to 78 s each on 16 vCPUs (AMD EPYC).", "relaxation of the lowest candidates by B3LYP-D4 in C-PCM water, in PySCF, 3 runs (2 to 16 atoms): 12 to 155 s each on 4 vCPUs (AMD EPYC).", "vibrations by B3LYP-D4 in C-PCM water, in PySCF, 3 runs (2 to 16 atoms): 4 to 267 s each on 4 vCPUs (AMD EPYC).", "search by a learned potential (OrbMol-v2) plus a model of solvation, 2 runs (2 to 3 atoms): 10 to 13 s each on 4 vCPUs (AMD EPYC).", "def2-TZVPD single points in PySCF, in four functionals in SMD water, and in ωB97M-V also in C-PCM and a vacuum, 8 runs (42 atoms): 924 to 1,426 s each on 16 vCPUs (AMD EPYC, Intel Xeon).", "def2-TZVPD single points in PySCF, in four functionals in SMD water, and in ωB97M-V also in C-PCM and a vacuum, 4 runs (2 to 26 atoms): 5 to 874 s each on 4 vCPUs (AMD EPYC).", "def2-TZVPD single points in PySCF, in four functionals in SMD water, and in ωB97M-V also in C-PCM and a vacuum (27 atoms): 598 s on 8 vCPUs (AMD EPYC)."]}